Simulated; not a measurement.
{"formula": "C15H11FN2O3S", "space_group": "P-1", "property": "relaxed structure and formation energy", "method": {"name": "r²SCAN+rVV10", "program": "dft", "known_error": "On molecular and organic crystals with hydrogen in our tests, none with a Hubbard U, it put 14 formation energies 0.1 eV per atom below their measured enthalpies, and made volumes 5% too small, on average. Its competing phases and elements may have used any of our builds. Put on one zero, their energies agreed within 0.13 meV per atom in nine of ten, but about one magnetic run in fifty ended in another state."}, "notes": ["The hull is built from a list of measured and predicted phases of these elements, in the same method. Most of those were relaxed by a learned potential and then loosely by DFT, which in a few left the potential's cell as it was.", "The formation energy leaves out zero-point energy, which matters with so much hydrogen, and in our tests those of compounds rich in N–H bonds lay 0.06 to 0.19 eV per atom below their measured enthalpies.", "The cohesive energy is relative to free atoms, and not to free molecules.", "An organic compound can lie far above the hull and still keep, since its bonds change only over high barriers.", "The groups are judged by their atoms' distances, and leave out bonds to metals.", "A label such as C1 counts that element's sites, in the structure's order.", "The formation energy is relative to graphite, H₂ molecules, O₂ molecules, N₂ molecules, orthorhombic S₈ and F₂ molecules.", "Our list of phases has no other structure of this formula, so none was compared.", "In a crystal of molecules, the gap in r²SCAN+rVV10 was typically 35 to 45% narrower than by G₀W₀ in our tests."], "structure": {"cell": {"a": 7.589, "b": 8.01, "c": 11.313, "alpha": 86.56, "beta": 77.49, "gamma": 79.48}, "sites": [["C", "2i", 0.0005, 0.1601, 0.3585], ["C", "2i", 0.0698, 0.8605, 0.2991], ["C", "2i", 0.0932, 0.1228, 0.7387], ["C", "2i", 0.1198, 0.9995, 0.3458], ["C", "2i", 0.1656, 0.8294, 0.6812], ["C", "2i", 0.1972, 0.2792, 0.4436], ["C", "2i", 0.2119, 0.9657, 0.7286], ["C", "2i", 0.2888, 0.9879, 0.383], ["C", "2i", 0.2945, 0.3049, 0.1011], ["C", "2i", 0.3283, 0.1254, 0.4296], ["C", "2i", 0.323, 0.72, 0.9663], ["C", "2i", 0.397, 0.2187, -0.0006], ["C", "2i", 0.3863, 0.3804, 0.1707], ["C", "2i", 0.4239, 0.6331, 0.8634], ["C", "2i", 0.4145, 0.7956, 0.0361], ["H", "2i", 0.132, 0.23, 0.774], ["H", "2i", 0.1388, 0.5154, 0.5225], ["H", "2i", 0.1619, 0.7391, 0.2949], ["H", "2i", 0.1469, 0.316, 0.1233], ["H", "2i", 0.1757, 0.7272, 0.9917], ["H", "2i", 0.3423, 0.9515, 0.7555], ["H", "2i", 0.3475, 0.3936, 0.5306], ["H", "2i", 0.3116, 0.4506, 0.2502], ["H", "2i", 0.342, 0.8643, 0.1168], ["H", "2i", 0.3845, 0.8683, 0.3723], ["H", "2i", 0.4569, 0.1223, 0.4573], ["O", "2i", 0.1311, 0.5261, 0.8374], ["O", "2i", 0.2944, 0.6782, 0.661], ["O", "2i", 0.4319, 0.3985, 0.7111], ["N", "2i", 0.0389, 0.296, 0.4078], ["N", "2i", 0.2388, 0.4141, 0.4906], ["S", "2i", 0.3112, 0.5418, 0.7712], ["F", "2i", 0.3085, 0.1468, 0.9311]], "relaxed_in": "r²SCAN+rVV10", "before_relaxation": {"source": "a measured one from the Crystallography Open Database", "space_group": "P-1", "cell": {"a": 7.851, "b": 8.076, "c": 11.68, "alpha": 89.48, "beta": 79.07, "gamma": 77.74}, "sites": [["C", "2i", 0.0048, 0.1465, 0.3581], ["C", "2i", 0.0778, 0.8461, 0.2961], ["C", "2i", 0.08, 0.1375, 0.7397], ["C", "2i", 0.1242, 0.9867, 0.344], ["C", "2i", 0.1569, 0.8443, 0.6805], ["C", "2i", 0.1942, 0.2694, 0.4406], ["C", "2i", 0.1989, 0.9806, 0.7278], ["C", "2i", 0.2892, 0.9771, 0.38], ["C", "2i", 0.3112, 0.3086, 0.108], ["C", "2i", 0.3244, 0.1154, 0.4253], ["C", "2i", 0.3252, 0.724, 0.9602], ["C", "2i", 0.4031, 0.2301, 0.0058], ["C", "2i", 0.4049, 0.3741, 0.1787], ["C", "2i", 0.4139, 0.644, 0.8549], ["C", "2i", 0.42, 0.788, 0.0298], ["H", "2i", 0.105, 0.241, 0.77], ["H", "2i", 0.14, 0.491, 0.514], ["H", "2i", 0.16, 0.738, 0.294], ["H", "2i", 0.194, 0.327, 0.131], ["H", "2i", 0.202, 0.738, 0.979], ["H", "2i", 0.31, 0.973, 0.747], ["H", "2i", 0.325, 0.39, 0.515], ["H", "2i", 0.352, 0.419, 0.246], ["H", "2i", 0.353, 0.84, 0.099], ["H", "2i", 0.375, 0.87, 0.37], ["H", "2i", 0.429, 0.121, 0.45], ["O", "2i", 0.1262, 0.5558, 0.8253], ["O", "2i", 0.285, 0.6894, 0.6608], ["O", "2i", 0.4105, 0.4099, 0.7058], ["N", "2i", 0.0387, 0.2864, 0.4072], ["N", "2i", 0.2332, 0.4073, 0.4856], ["S", "2i", 0.2989, 0.5592, 0.7636], ["F", "2i", 0.3121, 0.1666, 0.9361]]}}, "values": {"formation_energy_eV_per_atom": -0.222, "energy_above_hull_meV_per_atom": 273, "cohesive_energy_eV_per_atom": 5.17, "band_gap_eV": 2.72, "gap_is_direct": false, "least_direct_gap_eV": 2.74, "density_g_per_cm3": 1.6, "volume_Å3_per_atom": 10.0, "magnetic_order": "none", "covalent_groups_of_non_metals_per_formula_unit": {"C15H11FN2O3S": 1}, "dimensions_of_bonding": 0, "is_polar": false, "nearest_neighbours_Å": {"H–N": 1.01, "C–H": 1.08, "C–N": 1.33, "C–F": 1.34, "C–C": 1.36, "C–O": 1.41, "O–S": 1.43}, "neighbours": {"C1": "1 N at 1.36 Å and 2 C at 1.41 and 1.43 Å", "C2, C3, C7, C8, C9, C10, C11, C13 and C15": "1 H at 1.08 to 1.09 Å and 2 C at 1.36 to 1.43 Å (C–C–C 118 to 121°)", "C4": "3 C (1 at 1.41, 1 at 1.42 and 1 at 1.43 Å)", "C5": "2 C at 1.38 and 1.41 Å and 1 O at 1.41 Å", "C6": "2 N at 1.33 and 1.35 Å and 1 C at 1.43 Å", "C12": "1 F at 1.34 Å and 2 C at 1.38 Å", "C14": "2 C at 1.39 Å (122° apart) and 1 S at 1.75 Å", "H1, H3, H4, H5, H6, H8, H9, H10 and H11": "1 C at 1.08 to 1.09 Å", "H2": "1 N at 1.03 Å, facing 1 N at 1.91 Å (N–H···N 176°)", "H7": "1 N at 1.01 Å, facing 1 O at 2.27 Å (N–H···O 144°)", "O1 and O3": "1 S at 1.43 Å", "O2": "1 C at 1.41 Å and 1 S at 1.62 Å (C–O–S 120°)", "N1": "2 C at 1.33 and 1.36 Å (118° apart)", "N2": "2 H at 1.01 and 1.03 Å (115° apart) and 1 C at 1.35 Å", "S": "3 O (2 at 1.43 and 1 at 1.62 Å, the nearest two 121° apart) and 1 C at 1.75 Å", "F": "1 C at 1.34 Å"}, "lowest_mixture_of_other_formulas": [{"formula": "C", "share_of_atoms": 0.455}, {"formula": "NH4F", "space_group": "P-43m", "share_of_atoms": 0.182, "formation_energy_eV_per_atom": -0.962, "structure_is_from": "our own calculations"}, {"formula": "(NH4)2SO4", "space_group": "Pna2_1", "share_of_atoms": 0.171, "formation_energy_eV_per_atom": -0.92, "structure_is_from": "the Materials Project"}, {"formula": "H2O", "space_group": "R-3", "share_of_atoms": 0.136, "formation_energy_eV_per_atom": -1.067, "structure_is_from": "the Materials Project"}, {"formula": "(NH4)2S5", "space_group": "P2_1/c", "share_of_atoms": 0.057, "formation_energy_eV_per_atom": -0.3, "structure_is_from": "the Materials Project"}], "energy_above_that_mixture_meV_per_atom": 273}, "measured": ["The calculation began from the structure of COD 2211921 (Acta Crystallographica E, 2007, doi:10.1107/S160053680605447X)."], "notes_on_the_results": {"notes": ["DFT reaches this structure both by itself and after a learned potential has taken the relaxation's first steps. No distortion of lower symmetry was looked for, except any that an order of spins or orbitals brings, so the crystal may be unstable against one.", "Its volume ends 7% smaller than in the measured structure from which it began. The calculation leaves out thermal and zero-point expansion.", "The strongest bonds, judged by their lengths, form separate C₁₅H₁₁O₃N₂SF groups, and the shortest contact between those is H–N at 1.91 Å. Between atoms other than H it is N–N at 2.94 Å.", "The NH₄F in the mixture lies 11 meV per atom below a measured form, which is in space group P6_3mc (COD 2107259).", "No moments survive from a start with parallel spins.", "The band gap is indirect, from the zone-boundary point k = (0.5, 0, 0) to the zone-boundary point k = (0, 0.5, 0). The least direct gap lies at a point near k = (0.02, −0.11, 0.17). Here k is in the reciprocal axes of the conventional cell."]}, "run_times": {"relaxation_and_ground_state": ["The learned potential PET-MAD, first guess at the structure, which DFT may not use (66 atoms): 35 s on 4 vCPUs (Intel Xeon).", "r²SCAN+rVV10 single point, 2 runs (66 atoms, 18 k-points, spin-polarised): 22 to 25 s each on 16 vCPUs (Intel Xeon).", "r²SCAN+rVV10 relaxation, 5 runs (66 atoms): from 10 s (12 k-points, 2 steps) to 99 s (18 k-points, 17 steps) on 16 vCPUs, summing to 3.2 min.", "r²SCAN+rVV10 single point with band energies, 2 runs (66 atoms, 18 k-points): 38 s (bands at 60 k-points) and 47 s (bands at 96 k-points) on 16 vCPUs (Intel Xeon).", "Together these used 89 vCPU-minutes."]}}